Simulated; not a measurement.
{"formula": "LiGeNbO5", "space_group": "Pnma", "property": "large polarons", "method": {"name": "r²SCAN, by Fröhlich's model and Feynman's solution of it, from the band masses, the Born charges and the vibrations at Γ", "program": "dft", "known_error": "In our tests on six simple semiconductors and halides, the electrons' coupling lay within 20% of the value that follows from measurements in five (listed by Devreese, arXiv:cond-mat/0004497) and was half of it in CuCl (whose measured phonon we took from memory), and holes, edges of d or f bands and compounds of Pb, Bi or Po weren't tested."}, "notes": ["Masses are in electron masses, at the polar phonons' energy from each band edge, and α is the Fröhlich coupling. The model leaves out short-range forces, which can trap a carrier whatever its α.", "Here k is in the reciprocal vectors of the cell that is given.", "The remaining notes are on the crystal's structure and ground state.", "In a wide-gap oxide of Ti, V, Nb, Ta, Mo or W, the gap in r²SCAN is typically 0 to 15% below the measured edge of absorption, by our tests."], "values": {"electron_frohlich_coupling": 4.67, "electron_polaron_binding_meV": 403, "electron_polaron_mass_m_e": null, "hole_frohlich_coupling": 4.29, "hole_polaron_binding_meV": 365, "hole_polaron_mass_m_e": 10, "mean_longitudinal_polar_phonon_meV": 80}, "structure": {"cell": {"a": 7.77, "b": 6.713, "c": 7.519}, "sites": [["Li", "4a", 0, 0, 0], ["Ge", "4c", 0.1304, 0.25, 0.3671], ["Nb", "4c", 0.3381, 0.25, 0.7729], ["O", "4c", 0.1148, 0.25, 0.8369], ["O", "4c", 0.3152, 0.25, 0.4997], ["O", "4c", 0.444, 0.25, 0.0008], ["O", "8d", 0.1245, 0.0399, 0.232]], "relaxed_in": "r²SCAN", "starting_structure": "a measured one from the Crystallography Open Database"}, "ground_state": {"method": "r²SCAN", "program": "dft", "energy_above_hull_meV_per_atom": 5, "magnetic_order": "none"}, "notes_on_the_results": {"notes": ["ε∞ is 3.72 and ε₀ is 12.6, and 1/ε∞ − 1/ε₀, as a mean over directions, is 0.188. The longitudinal polar modes that screen most lie between 42 and 119 meV.", "Electrons, at the zone-boundary point k = (0, 0.5, 0): the conductivity mass is 3.2, and α uses ⟨√m⟩² = 3.6, over 2 bands. Summed over the polar modes, α is 4.67, and with a mean phonon of 80 meV the length √(ħ/2mω) is 3.6 Å. The polaron is bound by 403 meV, and its mass is 26. With the band's anisotropy, the coupling adds to the polaron's mass, to first order, as α = 6.73 would in a round band. The bands' mixing, which is left out, would make the polaron heavier. By direction and band, the masses run from about 0.75 to 99 or more, so one mass stands for them only roughly. The polaron's mass counts as no value, since at so strong a coupling it rises steeply with any error in α, and the carrier may trap itself. Many carriers would lie further from the edge than the band was followed, so the conductivity mass and the polaron's mass are rough.", "Holes, at the zone-boundary point k = (0, 0, 0.5): the conductivity mass is 3.4, and α uses ⟨√m⟩² = 2.9, over 2 bands. Summed over the polar modes, α is 4.29, and with a mean phonon of 80 meV the length √(ħ/2mω) is 4.0 Å. The polaron is bound by 365 meV, and its mass is 10. The bands' mixing, which is left out, would make the polaron heavier. By direction and band, the masses run from about 1.8 to 9.2 or more, so one mass stands for them only roughly. So heavy a carrier, with so short a length, may really be a small polaron, which this model doesn't describe. The band is no ellipsoid, and by a rough estimate its warping could change the polaron's mass by a tenth to a fifth.", "Each band within 0.12 eV of an edge is calculated out to 0.4 Å⁻¹ from it, and interpolated smoothly between the calculated directions. The conductivity mass is from the carriers' mean squared speed in those bands, by Boltzmann's weights. Their kT is set to two fifths of the phonons' energy, so that a parabolic band's current would be carried at that energy.", "For the coupling and the range of masses, a band is taken as a parabola in each direction, which understates α and the polaron's mass where it flattens further out. Where it doesn't reach the phonons' energy, the parabola is fitted where it comes nearest to that, and is rough. In the coupling, a split-off band counts by its Boltzmann factor at 300 K, or is left out if it's over 0.04 eV away and flat in some direction. A polaron's mass is the conductivity mass times the factor that Feynman's whole solution gives for the ellipsoid that best fits its band."]}, "run_times": {"this_property": ["r²SCAN DFPT Γ-point phonons, permittivity and Born charges with their ground state (32 atoms, 36 k-points, further k-points of its own for the field's response): 1.9 min on 16 vCPUs (Intel Xeon).", "r²SCAN single point with band energies, 2 runs (32 atoms, 36 k-points, bands at 56 k-points): 8 to 20 s each on 16 vCPUs.", "Together these used 38 vCPU-minutes."]}}